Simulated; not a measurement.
{"formula": "WSb2O6", "space_group": "P-1", "property": "orbital make-up of the electronic states", "method": {"name": "r²SCAN, with Löwdin's projections of the states", "program": "our DFT code", "known_error": "In our tests on 61 crystals, our DFT code and VASP agreed within 0.05 eV on a centre and 1 point on a share nine times in ten, but another choice of orbitals often changes a share by 10 to 60% of itself, and typically moves a centre by 0.1 eV, or by 0.3 for an early metal's d and 0.7 for a metal's p."}, "notes": ["Our DFT code projects the states on free atoms' orbitals, made orthogonal by Löwdin's method, and our own script averages over energy, so counts and shares are approximate.", "A shell's centre is the mean energy of the middle 80% of its filled states, over all its element's atoms, and its marks are the means around their 10% and 90% points. Its count includes its share of the bonds, so a formally empty shell has one too.", "What a shell has below the lowest energy that is counted, as in the 2s bands of N, O and F, is left out, so its count can be short.", "Energies are from the valence-band top, and states are counted down to −12 eV, or −17 for Sb 5s. A shell may have gaps between its marks, so its centre is a mean and needn't be a level. Weight in a distant band can pull a mark far out, and the centre too.", "The shares of the highest filled and the lowest empty state are means over any states that are degenerate with them. Those within 0.3 eV can differ, since a flatter band nearby can outweigh that state.", "The rest of the states lies in shells that aren't named, such as most elements' outer s, or in no orbital, as between the atoms. Most metals' empty p shells aren't projected on, so their neighbours' counts and shares take in part of that weight.", "These states are calculated without spin–orbit coupling, which would split Sb 5p and W 5d.", "The remaining notes are on the crystal's structure and ground state.", "The gap in r²SCAN is typically 20 to 30% too narrow, by our tests."], "values": {"filled_shells": {"W 5d": {"electrons_per_atom": 3.1, "centre_eV": -5.02, "lower_mark_eV": -6.9, "upper_mark_eV": -2.8}, "Sb 5s": {"electrons_per_atom": 1.6, "centre_eV": -5.81, "lower_mark_eV": -9.3, "upper_mark_eV": -0.5}, "Sb 5p": {"electrons_per_atom": 1.5, "centre_eV": -3.53, "lower_mark_eV": -6.0, "upper_mark_eV": -0.5}, "O 2p": {"electrons_per_atom": 4.9, "centre_eV": -3.3, "lower_mark_eV": -6.5, "upper_mark_eV": -1.2}}, "shares_within_0.3_eV_of_the_valence_band_top_percent": {"O 2p": 56, "Sb 5s": 22, "Sb 5p": 18, "W 5d": 2, "the rest": 2}, "shares_within_0.3_eV_of_the_conduction_band_bottom_percent": {"W 5d": 73, "O 2p": 23, "Sb 5p": 1, "the rest": 3}, "shares_of_the_highest_filled_state_percent": {"O 2p": 55, "Sb 5s": 24, "Sb 5p": 19, "the rest": 2}, "shares_of_the_lowest_empty_state_percent": {"W 5d": 75, "O 2p": 21, "Sb 5p": 1, "the rest": 3}}, "structure": {"cell": {"a": 7.471, "b": 7.501, "c": 10.252, "alpha": 70.81, "beta": 71.17, "gamma": 83.31}, "sites": [["W", "2i", 0.2277, 0.2714, 0.0107], ["W", "2i", 0.2681, 0.7734, -0.0002], ["Sb", "2i", 0.0683, 0.1255, 0.671], ["Sb", "2i", 0.1279, 0.5683, 0.6682], ["Sb", "2i", 0.3787, 0.9235, 0.3335], ["Sb", "2i", 0.425, 0.374, 0.3319], ["O", "2i", 0.0246, 0.7439, 0.9432], ["O", "2i", 0.0895, 0.7337, 0.1866], ["O", "2i", 0.1241, 0.8023, 0.434], ["O", "2i", 0.1942, 0.3774, 0.5635], ["O", "2i", 0.2424, 0.0895, 0.1852], ["O", "2i", 0.2504, 0.4747, 0.0599], ["O", "2i", 0.2453, 0.0253, 0.9435], ["O", "2i", 0.2659, 0.4031, 0.813], ["O", "2i", 0.3079, 0.1173, 0.4354], ["O", "2i", 0.3833, 0.69, 0.5626], ["O", "2i", 0.4011, 0.7576, 0.8147], ["O", "2i", 0.4749, 0.7541, 0.0577]], "relaxed_in": "r²SCAN", "starting_structure": "a calculated one from the Materials Cloud three-dimensional crystals database, as copied in the data set Massive Atomic Diversity"}, "ground_state": {"method": "r²SCAN", "program": "our DFT code", "energy_above_hull_meV_per_atom": 0, "magnetic_order": "none"}, "run_times": {"this_property": ["Our DFT code, r²SCAN single point with density of states (36 atoms, 48 k-points, 384-point k-mesh for the density of states): 2.3 min on 16 vCPUs (AMD EPYC)."]}}